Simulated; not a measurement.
{"formula": "C7H9N3O2", "space_group": "P-1", "property": "Bader charges", "method": {"name": "r²SCAN+rVV10, with Bader's analysis of the density", "program": "our DFT code", "known_error": "In our tests on over 100 crystals, our DFT code's and VASP's mean charges of an element differed by 0.01 e in the median, and by about 0.3 e at most, in perchlorates, where our DFT code's match a calculation with all the electrons."}, "notes": ["Sites are numbered by element in the order of the structure's list, and are given only where an element's atoms differ by 0.05 e or more.", "A Bader charge is not an oxidation state: in a salt it's usually smaller, and in an alloy it also counts how the atoms share the space.", "Our own script averages the atoms' charges, and gives any maximum of the density on a bond between two like atoms of a non-metal or metalloid to those atoms.", "The remaining notes are on the crystal's structure and ground state.", "In a crystal of molecules, the gap in r²SCAN+rVV10 was typically 35 to 45% narrower than by G₀W₀ in our tests."], "values": {"mean_charges_e": {"C": 0.46, "H": 0.26, "O": -1.26, "N": -1.0}, "charges_of_unlike_sites_e": {"C1": -0.03, "C2": 0.55, "C3": 0.67, "C4": -0.01, "C5": -0.02, "C6": 0.54, "C7": 1.51, "H1": 0.62, "H2": 0.09, "H3": 0.09, "H4": 0.09, "H5": 0.62, "H6": 0.11, "H7": 0.52, "H8": 0.1, "H9": 0.06, "N1": -1.31, "N2": -0.79, "N3": -0.9}, "mean_basin_volumes_Å3": {"C": 9.6, "H": 4.6, "O": 18.6, "N": 13.7}}, "structure": {"cell": {"a": 6.366, "b": 7.765, "c": 8.453, "alpha": 73, "beta": 84.95, "gamma": 70.04}, "sites": [["C", "2i", -0.0002, 0.1485, 0.1781], ["C", "2i", 0.0367, 0.022, 0.7359], ["C", "2i", 0.1152, 0.8279, 0.3904], ["C", "2i", 0.1551, 0.7189, 0.9406], ["C", "2i", 0.3454, 0.7564, 0.9683], ["C", "2i", 0.3715, 0.9266, 0.8735], ["C", "2i", 0.3878, 0.2943, 0.4006], ["H", "2i", 0.0448, 0.4945, 0.7194], ["H", "2i", 0.0684, 0.7008, 0.4475], ["H", "2i", 0.1304, 0.5865, 0.0107], ["H", "2i", 0.146, 0.176, 0.206], ["H", "2i", 0.2237, 0.2984, 0.7254], ["H", "2i", 0.3552, 0.1623, 0.469], ["H", "2i", 0.3616, 0.585, 0.6147], ["H", "2i", 0.4705, 0.6564, 0.0602], ["H", "2i", 0.4806, 0.039, 0.1139], ["O", "2i", 0.2062, 0.4315, 0.7198], ["O", "2i", 0.2612, 0.4233, 0.294], ["N", "2i", 0.2211, 0.058, 0.762], ["N", "2i", 0.2936, 0.8457, 0.4329], ["N", "2i", 0.4183, 0.6981, 0.5551]], "relaxed_in": "r²SCAN+rVV10", "starting_structure": "a measured one from the Crystallography Open Database"}, "ground_state": {"method": "r²SCAN+rVV10", "program": "our DFT code", "energy_above_hull_meV_per_atom": 239, "magnetic_order": "none"}, "notes_on_the_results": {"notes": ["The remaining notes are on the crystal's structure and ground state.", "Its volume ends 5% smaller than in the measured structure from which it began. The calculation leaves out thermal and zero-point expansion."]}, "run_times": {"this_property": ["Our DFT code, r²SCAN+rVV10 single point with Bader charges (42 atoms, 112 k-points): 24 s on 16 vCPUs (AMD EPYC)."]}}